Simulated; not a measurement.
{"material": "amorphous SiO₂/largely crystalline HfO₂ with an oxide layer of 75% Ra and 25% Ta", "family": "dipole layers between amorphous silica and largely crystalline hafnia", "design": {"dopant": "Ra", "codopant": "Ta", "share": 25}, "added_cations_1e14_per_cm2": {"Ra": 5.44, "Ta": 1.81}, "method": "Learned potentials made this structure. NEP89 quenched the two films, and PET-MAD relaxed them, and then, with every mass set to 25 u, melted the middle of the stack at 5000 K, held it at 3200 K for 4.5 ps, cooled it to 1400 K in 9 ps and then to 100 K, and relaxed it. r²SCAN at 500 eV (PAW, Γ point, dipole correction) then relaxed it for up to 12 steps, towards 0.12 eV/Å. Atoms tagged 0 stayed where the potentials put them, and those tagged 2 moved as one body. The undoped stacks' and crystalline oxides' values were calculated beforehand in the DFT code, with the same PAW files. A threshold shift is the vacuum step of a blank, which is the same stack with a layer of HfO₂, less this stack's.", "check_against_measurements": "This method missed its check: for six elements, differences between mean shifts were 0.32 V off, where 0.25 was allowed and predicting no change gives 0.44. That supports a large change's direction, and not its size. The other quantities are unchecked. No measured shift was compared for Ra.", "limits": "There is no silicon channel, gate metal or fixed charge, and the layer was put at the interface by hand. The potentials have no explicit long-range electrostatics. PET-MAD's energies favour large dipoles more than r²SCAN's do, so it probably exaggerates differences between layers. The slab's free faces can set its gap. The melt's height is fixed by an assumed volume for each oxide, which the added thickness mostly repeats.", "note": "This is one small glass. Its step scatters from glass to glass by 0.6 to 1.2 V, depending on the layer, so only the mean of many is a prediction. A state's shares are as the DFT code divides it among the atoms, and another division would give other shares.", "zero_of_the_shifts": "The blank only adds HfO₂ to HfO₂, which should shift nothing, yet its vacuum step lies 0.26 ± 0.05 V from that of the stack with no layer, for an unknown cause. So the zero of these shifts is unsure by about that much, and those from the blank were mostly more negative than the measured ones.", "threshold_shift_of_all_cells_V": {"mean": -0.951, "standard_error": 0.089, "cells": 128, "mean_from_the_stack_with_no_layer": -0.686}, "r2SCAN": {"vacuum_step_hafnia_less_silica_eV": -0.124, "slab_gap_eV": 3.849, "highest_filled_state_shares": {"O": 0.96, "Si": 0.0, "Hf": 0.04, "Ra": 0.0, "Ta": 0.0}, "lowest_empty_state_shares": {"O": 0.66, "Si": 0.14, "Hf": 0.07, "Ra": 0.12, "Ta": 0.02}, "threshold_shift_V": -1.521, "largest_force_left_eV_per_angstrom": 0.109, "dopants": {"Ra": {"effective_coordination_number": 6.84, "oxygen_bond_angstrom": 2.841, "share_of_its_oxygens_on_Si": 0.24, "share_of_its_oxygens_on_Hf": 0.74}, "Ta": {"effective_coordination_number": 4.06, "oxygen_bond_angstrom": 1.893, "share_of_its_oxygens_on_Si": 0.0, "share_of_its_oxygens_on_Hf": 0.75}}, "Si_O_Si_bridges": 46, "oxygens_on_one_Si": 4, "O_O_bonds": 0}, "structure_from_the_learned_potentials": {"cell_angstrom": [10.5, 10.5, 30.0], "elements": "O O O O O O Si Si Si O O O Si O Si Si Si Si O O O O O Si O O O Si O O Si O O O Si O O O Si O O Si O O O O O Si Si O Si O O O O O Si O O Si O Si O Si Si Si O O Si O O O O Hf Hf O Hf Hf O O Hf O O O Hf O O O O O O O Hf O Hf O O O O O Hf Hf O O O Hf Hf Hf O Hf O Hf O O O Hf O Hf O O O O O Hf O O O O O Hf O O Hf O Hf O O O Hf O O Hf Hf O O Ra O Ta Ra O O O Ra O O O Ra O Ra O Ra Ta O", "tags": "1100110000001101000110000111010110110110110000010000101110000101010101111222211212222121212221212122212221121111211212122121111222121111111122121111111111111111111", "positions_angstrom": [[0.779, 5.521, 12.136], [3.083, 5.35, 10.686], [2.245, 6.961, 6.081], [9.739, 0.756, 5.294], [1.2, 1.144, 11.276], [7.611, 10.1, 9.664], [4.377, 3.445, 6.862], [8.325, 4.834, 6.643], [2.793, 5.748, 7.009], [3.972, 4.904, 6.23], [1.731, 2.239, 8.932], [9.006, 8.667, 5.622], [6.094, 0.345, 12.018], [6.948, 6.782, 11.438], [6.05, 4.673, 8.87], [8.603, 0.443, 10.658], [5.438, 9.182, 6.699], [8.047, 7.608, 6.419], [8.058, 1.578, 7.065], [2.262, 3.527, 12.829], [4.419, 7.66, 10.878], [2.16, 9.079, 7.832], [0.265, 2.458, 6.871], [9.608, 6.411, 8.654], [4.755, 3.789, 8.423], [6.856, 4.248, 10.261], [6.401, 9.235, 12.22], [0.704, 10.072, 11.477], [3.973, 8.956, 6.023], [8.579, 4.745, 12.145], [6.451, 1.424, 6.943], [9.59, 1.43, 9.797], [5.286, 7.362, 13.371], [10.213, 9.863, 7.501], [9.992, 4.9, 11.283], [0.15, 3.588, 10.639], [1.187, 9.284, 5.424], [5.492, 6.074, 9.379], [2.378, 4.965, 12.113], [9.506, 5.06, 7.755], [9.536, 6.008, 10.206], [4.826, 5.838, 13.664], [5.422, 9.258, 8.342], [1.712, 4.614, 7.481], [3.032, 2.526, 6.749], [6.487, 8.022, 6.292], [5.645, 2.652, 6.231], [3.989, 6.444, 9.809], [9.346, 2.083, 6.205], [3.34, 6.514, 8.322], [2.411, 8.58, 6.296], [6.914, 4.845, 7.489], [8.202, 5.13, 15.606], [8.411, 7.38, 8.028], [0.815, 9.392, 9.992], [9.556, 10.077, 11.654], [0.571, 2.092, 10.12], [0.404, 7.352, 8.425], [8.251, 6.157, 5.706], [1.647, 2.975, 7.503], [6.047, 0.08, 6.139], [5.745, 7.811, 11.862], [5.942, 1.275, 8.476], [7.06, 5.17, 11.604], [10.173, 9.781, 5.88], [6.032, 10.409, 9.298], [8.738, 3.546, 5.721], [5.2, 0.237, 10.654], [0.667, 8.96, 8.445], [5.891, 4.864, 12.779], [1.445, 9.424, 12.726], [3.254, 5.83, 13.197], [5.763, 5.465, 18.239], [2.145, 4.39, 23.173], [9.142, 4.384, 23.179], [0.393, 0.249, 22.882], [0.398, 6.974, 24.275], [1.873, 2.26, 18.017], [3.904, 8.863, 19.136], [7.396, 5.499, 22.895], [7.283, 2.042, 20.752], [7.396, 0.25, 22.889], [5.647, 5.83, 24.706], [0.377, 2.97, 22.691], [3.894, 1.721, 24.274], [8.632, 8.589, 18.658], [2.143, 0.581, 24.692], [9.436, 1.718, 20.712], [5.642, 3.018, 24.659], [2.131, 9.914, 21.046], [2.153, 8.274, 24.638], [3.912, 8.223, 22.686], [0.389, 1.722, 24.274], [2.96, 6.534, 17.62], [3.903, 6.976, 24.274], [9.779, 7.435, 16.353], [9.149, 8.271, 24.652], [7.183, 2.936, 18.962], [2.149, 5.834, 24.698], [2.136, 3.02, 24.641], [5.648, 9.635, 23.17], [5.229, 2.116, 18.179], [9.145, 0.576, 24.699], [3.898, 0.25, 22.88], [5.653, 8.272, 24.649], [7.516, 8.916, 20.346], [8.311, 1.066, 17.765], [5.648, 4.385, 23.182], [1.872, 2.035, 15.966], [1.068, 3.151, 14.49], [1.786, 4.611, 21.02], [7.287, 5.059, 19.702], [5.64, 0.575, 24.697], [8.773, 10.217, 16.41], [7.555, 0.363, 19.594], [7.392, 1.722, 24.281], [10.393, 0.599, 18.326], [9.144, 9.635, 23.172], [1.561, 9.138, 16.31], [9.151, 5.828, 24.703], [3.902, 2.971, 22.693], [4.223, 8.758, 16.362], [3.9, 5.498, 22.89], [4.343, 4.924, 17.062], [7.009, 6.977, 20.141], [5.975, 4.333, 21.007], [0.446, 3.639, 18.471], [9.136, 3.019, 24.657], [7.39, 2.968, 22.696], [2.146, 9.639, 23.166], [9.031, 4.44, 20.908], [0.394, 5.496, 22.889], [3.954, 0.012, 20.325], [1.115, 8.772, 18.848], [0.32, 3.356, 20.526], [9.958, 2.513, 13.907], [5.18, 3.212, 16.49], [5.287, 1.61, 20.276], [0.323, 0.152, 20.268], [5.621, 9.533, 21.027], [0.392, 8.221, 22.689], [7.4, 6.975, 24.281], [10.186, 9.079, 17.343], [7.402, 8.22, 22.691], [8.824, 5.471, 18.328], [7.116, 7.652, 16.473], [6.385, 0.908, 17.166], [2.893, 8.417, 17.579], [7.373, 2.709, 14.424], [3.366, 3.569, 18.252], [9.336, 9.415, 21.079], [5.469, 1.03, 13.294], [0.08, 6.847, 20.32], [1.572, 1.785, 20.045], [0.576, 4.695, 15.67], [3.547, 0.906, 18.389], [0.764, 7.406, 14.295], [8.908, 2.78, 16.812], [3.45, 0.12, 14.636], [7.507, 1.15, 11.673], [4.161, 6.456, 20.436], [9.459, 4.583, 16.794], [4.878, 5.607, 15.228]]}, "structure_after_r2SCAN": {"cell_angstrom": [10.5, 10.5, 30.0], "elements": "O O O O O O Si Si Si O O O Si O Si Si Si Si O O O O O Si O O O Si O O Si O O O Si O O O Si O O Si O O O O O Si Si O Si O O O O O Si O O Si O Si O Si Si Si O O Si O O O O Hf Hf O Hf Hf O O Hf O O O Hf O O O O O O O Hf O Hf O O O O O Hf Hf O O O Hf Hf Hf O Hf O Hf O O O Hf O Hf O O O O O Hf O O O O O Hf O O Hf O Hf O O O Hf O O Hf Hf O O Ra O Ta Ra O O O Ra O O O Ra O Ra O Ra Ta O", "tags": "1100110000001101000110000111010110110110110000010000101110000101010101111222211212222121212221212122212221121111211212122121111222121111111122121111111111111111111", "positions_angstrom": [[0.824, 5.452, 12.052], [3.138, 5.318, 10.632], [2.245, 6.961, 6.081], [9.739, 0.756, 5.294], [1.176, 1.132, 11.244], [7.612, 10.097, 9.617], [4.377, 3.445, 6.862], [8.325, 4.834, 6.643], [2.793, 5.748, 7.009], [3.972, 4.904, 6.23], [1.731, 2.239, 8.932], [9.006, 8.667, 5.622], [6.087, 0.294, 11.999], [6.984, 6.73, 11.393], [6.05, 4.673, 8.87], [8.583, 0.435, 10.641], [5.438, 9.182, 6.699], [8.047, 7.608, 6.419], [8.058, 1.578, 7.065], [2.33, 3.438, 12.672], [4.447, 7.653, 10.846], [2.16, 9.079, 7.832], [0.265, 2.458, 6.871], [9.608, 6.411, 8.654], [4.755, 3.789, 8.423], [6.858, 4.226, 10.229], [6.472, 9.189, 12.09], [0.681, 10.071, 11.452], [3.973, 8.956, 6.023], [8.597, 4.71, 12.107], [6.451, 1.424, 6.943], [9.573, 1.405, 9.759], [5.32, 7.324, 13.31], [10.213, 9.863, 7.501], [10.001, 4.863, 11.248], [0.108, 3.578, 10.523], [1.187, 9.284, 5.424], [5.513, 6.093, 9.325], [2.424, 4.899, 12.047], [9.506, 5.06, 7.755], [9.55, 6.011, 10.197], [4.848, 5.802, 13.612], [5.422, 9.258, 8.342], [1.712, 4.614, 7.481], [3.032, 2.526, 6.749], [6.487, 8.022, 6.292], [5.645, 2.652, 6.231], [4.016, 6.442, 9.794], [9.346, 2.083, 6.205], [3.34, 6.514, 8.322], [2.411, 8.58, 6.296], [6.914, 4.845, 7.489], [8.182, 5.114, 15.408], [8.411, 7.38, 8.028], [0.804, 9.393, 9.968], [9.536, 10.055, 11.613], [0.548, 2.073, 10.097], [0.404, 7.352, 8.425], [8.251, 6.157, 5.706], [1.647, 2.975, 7.503], [6.047, 0.08, 6.139], [5.793, 7.77, 11.816], [5.942, 1.275, 8.476], [7.077, 5.122, 11.593], [10.173, 9.781, 5.88], [6.029, 10.406, 9.299], [8.738, 3.546, 5.721], [5.183, 0.22, 10.635], [0.667, 8.96, 8.445], [5.884, 4.816, 12.716], [1.449, 9.377, 12.64], [3.269, 5.777, 13.148], [5.936, 5.332, 18.125], [2.394, 4.192, 22.997], [9.391, 4.186, 23.003], [0.642, 0.05, 22.706], [0.647, 6.775, 24.098], [2.031, 2.033, 17.829], [4.068, 8.652, 18.999], [7.645, 5.301, 22.718], [7.492, 1.923, 20.542], [7.645, 0.052, 22.712], [5.896, 5.631, 24.53], [0.626, 2.772, 22.514], [4.143, 1.522, 24.098], [8.825, 8.391, 18.513], [2.392, 0.382, 24.515], [9.655, 1.549, 20.462], [5.89, 2.82, 24.483], [2.379, 9.749, 20.891], [2.402, 8.075, 24.462], [4.161, 8.024, 22.51], [0.638, 1.523, 24.097], [3.127, 6.374, 17.514], [4.152, 6.777, 24.098], [9.941, 7.071, 16.339], [9.397, 8.072, 24.475], [7.416, 2.796, 18.748], [2.398, 5.635, 24.521], [2.385, 2.822, 24.464], [5.897, 9.437, 22.994], [5.45, 1.929, 17.955], [9.393, 0.377, 24.523], [4.146, 0.052, 22.704], [5.902, 8.073, 24.473], [7.749, 8.779, 20.183], [8.614, 1.054, 17.582], [5.896, 4.186, 23.006], [1.946, 1.9, 15.777], [1.119, 3.031, 14.326], [2.052, 4.414, 20.866], [7.512, 4.933, 19.544], [5.888, 0.377, 24.521], [9.016, 10.076, 16.283], [7.796, 0.213, 19.354], [7.641, 1.523, 24.105], [10.686, 0.484, 18.09], [9.392, 9.436, 22.996], [1.68, 8.846, 16.149], [9.4, 5.63, 24.527], [4.151, 2.773, 22.517], [4.385, 8.608, 16.234], [4.149, 5.299, 22.713], [4.517, 4.747, 16.963], [7.21, 6.834, 19.982], [6.264, 4.052, 20.838], [0.752, 3.47, 18.344], [9.384, 2.82, 24.481], [7.639, 2.77, 22.52], [2.395, 9.441, 22.99], [9.272, 4.262, 20.746], [0.643, 5.298, 22.712], [4.178, -0.17, 20.125], [1.241, 8.696, 18.726], [0.572, 3.151, 20.343], [10.029, 2.425, 13.66], [5.463, 3.136, 16.327], [5.527, 1.415, 20.03], [0.58, -0.084, 20.047], [5.858, 9.389, 20.848], [0.641, 8.023, 22.512], [7.649, 6.777, 24.105], [10.306, 8.842, 17.194], [7.651, 8.021, 22.515], [9.003, 5.33, 18.191], [7.077, 7.54, 16.485], [6.716, 0.863, 16.905], [3.057, 8.239, 17.428], [7.404, 2.549, 14.413], [3.594, 3.324, 18.047], [9.57, 9.24, 20.91], [5.444, 0.883, 13.294], [0.273, 6.627, 20.164], [1.815, 1.563, 19.882], [0.654, 4.68, 15.336], [3.775, 0.681, 18.157], [0.719, 7.27, 14.128], [9.157, 2.82, 16.597], [3.339, -0.121, 14.468], [7.481, 1.131, 11.643], [4.302, 6.224, 20.278], [9.548, 4.701, 16.504], [4.929, 5.57, 15.162]]}, "run_times": ["melt and quench of 2 cells with the learned potential PET-MAD, 64 runs (163 atoms): 2,093 to 5,482 s each on 4 vCPUs (AMD EPYC, Intel Xeon).", "r²SCAN relaxation, 128 runs (163 atoms): 359 to 2,235 s each on 16 vCPUs (AMD EPYC, Intel Xeon).", "HSE06 single point, 4 runs (163 atoms): 521 to 1,198 s each on 16 vCPUs (AMD EPYC, Intel Xeon)."]}